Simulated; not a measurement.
{"title": "SiH₃CH₃(g) → SiH₂CH₃* + H*, at the two atoms of one dimer (bare Ge and bare Ge) on Si₀.₅Ge₀.₅(001)-2×1, strained to the lattice of Si (−2.0%)", "sort": "dissociative adsorption", "process": "epitaxy on Si₀.₅Ge₀.₅ from the vapour, or its doping, pretreatment or contamination", "equation": "SiH₃CH₃(g) → SiH₂CH₃* + H*", "surface": "Si₀.₅Ge₀.₅(001)-2×1, strained to the lattice of Si (−2.0%): rows of dimers, eight to a cell. It is clean. The site is the two atoms of one dimer (Ge and Ge), which are bare. In the equation, * marks a group on the surface.", "molecules": ["methylsilane"], "series": [{"series": "dissociative adsorption, as the crystal changes (reaction: SiH₃CH₃(g) → SiH₂CH₃* + H*; face: (001)-2×1; cover of the other sites: none; strain: that of growth on Si; at the two atoms of one dimer (bare Ge and bare Ge))", "what_changes": "the crystal", "here": "Si₀.₅Ge₀.₅"}, {"series": "dissociative adsorption, as the site's atoms change (reaction: SiH₃CH₃(g) → SiH₂CH₃* + H*; crystal: Si₀.₅Ge₀.₅; face: (001)-2×1; cover of the other sites: none; site: the two atoms of one dimer; strain: that of growth on Si)", "what_changes": "the site's atoms", "here": "at the two atoms of one dimer (bare Ge and bare Ge)"}, {"series": "dissociative adsorption, as the reaction changes (crystal: Si₀.₅Ge₀.₅; face: (001)-2×1; cover of the other sites: none; strain: that of growth on Si; at the two atoms of one dimer (bare Ge and bare Ge))", "what_changes": "the reaction", "here": "SiH₃CH₃(g) → SiH₂CH₃* + H*"}], "method": {"slab": "The slab has 7 atomic layers, and was built, before its strain, at the weighted mean of the r²SCAN+rVV10 lattice constants of Si and Ge. Its atoms are in one fixed random arrangement, apart from the site's, and other arrangements would give other values. Its lowest two layers are held, as is the underside's ending of H. The top's reconstruction and cover were chosen, and weren't tested against others. For this record DFT relaxed all but the 64 held atoms of the slab's 144 (Ge₅₇Si₅₅H₃₂), in a periodic cell of 15.37 by 15.37 Å at 90° (2.36 nm²) that is 27.5 Å high.", "dft": "Plane-wave PAW DFT in our DFT code, with a cutoff of 510 eV (around which the plane waves fade out), the single k-point (0.25, 0.25), Gaussian smearing of 0.02 eV and a dipole correction. Each gas is one molecule in a box, at the same cutoff. Structures were converged on r²SCAN+rVV10's own forces, to 0.03 eV/Å unless a doubt says otherwise, by our optimiser, in which a learned potential only chooses the next point. Each energy is then a single point with a search for lower electronic states, magnetic ones included. The values in HSE06-D3(BJ), rev-vdW-DF2 and RPBE are such single points on r²SCAN+rVV10's structures, and not those methods' own minima or saddles. RPBE has no dispersion term, so can put a state that dispersion binds, as it does a large adsorbed molecule, far too high.", "search": "Paths were searched with the potential PET-MAD (PET-MAD-S 1.6, learned from r²SCAN without spin), with D3(BJ) added. From 2 choices of reacting atoms it relaxed 220 poses with the bonds half made, tried to climb from 34 of them to saddles, and drove the bonds from 36 other starts, and found 12 paths, repeats included. Some of those tries were on this slab with its other bare atoms of group IV capped by H, since the potential can let them catch the fragments. A saddle from there was only a first guess on the bare slab. 3 of the lowest paths were then tried in DFT. The record gives one that runs downhill from the gas if there is one, and otherwise the lowest, preferring those without side reactions. Each saddle has a negative curvature in DFT, and was followed down on both sides. A lower path, or another reaction altogether, may exist. Any barrier between the gas and the path's start wasn't searched for in DFT.", "zero_point_terms": "They are harmonic, from the vibrations of 14 atoms at and around the reacting bonds, with all the others held. Each is for r²SCAN+rVV10's own states, and needn't suit a method whose value is between others.", "warnings": "The optimiser's points go through the program's interface for dynamics, which can warn of a trajectory's energy whenever the search jumps to an unrelated structure. A real change of electronic state at a given structure shows against its single point, and is then listed as a doubt."}, "known_errors": ["This sort of step missed our check against measurements. Against 3 measured activation energies of hydrides' and HCl's sticking on Si(001) and Ge(001), with zero-point terms added and the lowest of our mechanisms for each, r²SCAN+rVV10 was off by 0.33 eV on average (98% of their mean size), and too low in each. On the same structures the error was 0.26 eV (77%) in HSE06-D3(BJ), 0.21 eV (62%) in rev-vdW-DF2, 0.19 eV (57%) in RPBE. An apparent activation energy of sticking is only a rough measure of the saddle's energy from the gas.", "In 94 random steps of this kind, a second search with two to four times the tries found a path more than 0.1 eV lower, or one with no barrier, in 6, where barriers averaged 1.0 eV. Six slower ones hadn't ended, and neither search can find a mechanism that wasn't among its routes.", "On our structures, mostly of non-metals, VASP's single points repeated 133 of r²SCAN+rVV10's barriers to 0.008 eV on average (1% of their mean size), and 159 reaction energies to 0.012 eV (1%). A finer k-mesh moved such values by under 0.01 eV on average (under 1%), and by 0.17 eV at most.", "Energies are electronic ones, extrapolated to no smearing, with no zero-point, thermal or entropy terms and no spin–orbit coupling. They hold for this slab and coverage, and the slab's size wasn't varied for this case."], "reacting_bonds": {"site_and_mechanism": "SiH₂CH₃ goes to a surface Ge atom and H to the other", "bonds_to_form": ["Si145–Ge11", "H150–Ge12"], "bonds_to_break": ["Si145–H150"]}, "outcome": "One saddle was found on the path.", "values": [{"quantity": "barrier", "definition": "The energy of the saddle less that of the adsorbed complex. The path itself starts 0.04 eV above the latter, and no barrier between those two was calculated.", "eV": {"r²SCAN+rVV10": 0.64, "HSE06-D3(BJ)": 0.68, "rev-vdW-DF2": 0.68, "RPBE": 0.6}, "agreement": "The slab's 3 methods with dispersion span 0.04 eV, or 6% of r²SCAN+rVV10's value.", "zero_point_term_to_add_eV": {"r²SCAN+rVV10": -0.04}}, {"quantity": "saddle's energy from the gas", "definition": "The energy of the saddle less that of the reactants apart. It's negative where the saddle lies below the gas's level.", "eV": {"r²SCAN+rVV10": 0.12, "HSE06-D3(BJ)": 0.04, "rev-vdW-DF2": 0.25, "RPBE": 0.77}, "agreement": "The slab's 3 methods with dispersion agree on the sign, and span 0.21 eV, or 175% of r²SCAN+rVV10's value. RPBE, without dispersion, has the same sign as r²SCAN+rVV10.", "zero_point_term_to_add_eV": {"r²SCAN+rVV10": -0.02}}, {"quantity": "reverse barrier", "definition": "The energy of the saddle less that of the path's end.", "eV": {"r²SCAN+rVV10": 1.74, "HSE06-D3(BJ)": 1.74, "rev-vdW-DF2": 1.5, "RPBE": 1.54}, "agreement": "The slab's 3 methods with dispersion span 0.24 eV, or 14% of r²SCAN+rVV10's value.", "zero_point_term_to_add_eV": {"r²SCAN+rVV10": -0.05}}, {"quantity": "largest rise", "definition": "Each method's own largest rise from one state to a later one, between the reactants and the products, among the states that it calculated. In r²SCAN+rVV10 it's from the adsorbed complex to the saddle.", "eV": {"r²SCAN+rVV10": 0.64, "HSE06-D3(BJ)": 0.68, "rev-vdW-DF2": 0.68, "RPBE": 0.77}, "agreement": "The slab's 3 methods with dispersion span 0.04 eV, or 6% of r²SCAN+rVV10's value.", "zero_point_term_to_add_eV": {"r²SCAN+rVV10": -0.04}}, {"quantity": "adsorption energy", "definition": "The energy of the adsorbed complex less that of the reactants apart. It's negative where the gas binds, before it reacts. Only places near the reacting sites were searched.", "eV": {"r²SCAN+rVV10": -0.52, "HSE06-D3(BJ)": -0.64, "rev-vdW-DF2": -0.43, "RPBE": 0.17}, "agreement": "The slab's 3 methods with dispersion agree on the sign, and span 0.21 eV, or 40% of r²SCAN+rVV10's value. RPBE, without dispersion, has the opposite sign to r²SCAN+rVV10.", "zero_point_term_to_add_eV": {"r²SCAN+rVV10": 0.02}}, {"quantity": "reaction energy", "definition": "The energy of the path's end less that of the reactants apart. It's negative where the step releases energy. The product is the minimum in which this path ends, and may not be the lowest.", "eV": {"r²SCAN+rVV10": -1.62, "HSE06-D3(BJ)": -1.7, "rev-vdW-DF2": -1.25, "RPBE": -0.77}, "agreement": "The slab's 3 methods with dispersion agree on the sign, and span 0.45 eV, or 28% of r²SCAN+rVV10's value. RPBE, without dispersion, has the same sign as r²SCAN+rVV10.", "zero_point_term_to_add_eV": {"r²SCAN+rVV10": 0.02}}], "rate_constants": {"about": "log₁₀ of rates in s⁻¹ over one saddle at one site, by harmonic transition-state theory. Each takes its method's energies, and r²SCAN+rVV10's quantum vibrations of the atoms that the zero-point terms cover, with those under 50 cm⁻¹ raised to that. The spread is that of the methods with dispersion. It isn't the whole error, since tunnelling, other paths, anharmonic motion and the other atoms' entropy are left out. None is given where a barrier is too low for the theory, or from a molecule that the method binds by under 3kT. They haven't been checked against measurements, and aren't rates of growth or etching.", "tables": [{"of": "From the gas over the saddle. It's for a free site and an ideal gas at 1 Torr, and holds while adsorbed molecules mostly desorb again. None is given where they would mostly fill the site.", "rates": [{"celsius": 400, "log10_per_second": {"r²SCAN+rVV10": 1.1, "HSE06-D3(BJ)": 1.7, "rev-vdW-DF2": 0.1, "RPBE": -3.8}, "spread_in_decades": 1.6}, {"celsius": 600, "log10_per_second": {"r²SCAN+rVV10": 1.4, "HSE06-D3(BJ)": 1.9, "rev-vdW-DF2": 0.7, "RPBE": -2.3}, "spread_in_decades": 1.2}, {"celsius": 800, "log10_per_second": {"r²SCAN+rVV10": 1.7, "HSE06-D3(BJ)": 2.1, "rev-vdW-DF2": 1.1, "RPBE": -1.3}, "spread_in_decades": 1.0}, {"celsius": 1000, "log10_per_second": {"r²SCAN+rVV10": 1.9, "HSE06-D3(BJ)": 2.3, "rev-vdW-DF2": 1.4, "RPBE": -0.6}, "spread_in_decades": 0.9}]}, {"of": "From the adsorbed complex over the saddle. The molecule can desorb instead, so this doesn't rank gases by how readily they react.", "rates": [{"celsius": 400, "log10_per_second": {"r²SCAN+rVV10": 8.1, "HSE06-D3(BJ)": 7.8, "rev-vdW-DF2": 7.8, "RPBE": null}, "spread_in_decades": 0.3}, {"celsius": 600, "log10_per_second": {"r²SCAN+rVV10": 9.1, "HSE06-D3(BJ)": 8.9, "rev-vdW-DF2": 8.9, "RPBE": null}, "spread_in_decades": 0.2}, {"celsius": 800, "log10_per_second": {"r²SCAN+rVV10": 9.8, "HSE06-D3(BJ)": 9.6, "rev-vdW-DF2": 9.6, "RPBE": null}, "spread_in_decades": 0.2}, {"celsius": 1000, "log10_per_second": {"r²SCAN+rVV10": 10.3, "HSE06-D3(BJ)": 10.1, "rev-vdW-DF2": 10.1, "RPBE": null}, "spread_in_decades": 0.2}]}, {"of": "Backwards from the path's end over the saddle.", "rates": [{"celsius": 400, "log10_per_second": {"r²SCAN+rVV10": 0.4, "HSE06-D3(BJ)": 0.4, "rev-vdW-DF2": 2.2, "RPBE": 1.9}, "spread_in_decades": 1.8}, {"celsius": 600, "log10_per_second": {"r²SCAN+rVV10": 3.4, "HSE06-D3(BJ)": 3.4, "rev-vdW-DF2": 4.8, "RPBE": 4.5}, "spread_in_decades": 1.4}, {"celsius": 800, "log10_per_second": {"r²SCAN+rVV10": 5.2, "HSE06-D3(BJ)": 5.2, "rev-vdW-DF2": 6.4, "RPBE": 6.2}, "spread_in_decades": 1.2}, {"celsius": 1000, "log10_per_second": {"r²SCAN+rVV10": 6.5, "HSE06-D3(BJ)": 6.5, "rev-vdW-DF2": 7.5, "RPBE": 7.3}, "spread_in_decades": 1.0}]}]}, "notes": ["Some of this surface's bare mixed dimers have Si up, as a row's tilts were started alternating. ", "HSE06-D3(BJ)'s values are less sure, since the program warned of the surface before the step, the saddle, the path's end and the adsorbed complex (dispersion reference change)."], "states": {"about": "All of these are r²SCAN+rVV10's, unless a key names another method. An atom's number is its place in the cell, and a bonded neighbour is any atom within about 1.3 times the sum of the covalent radii, which at a saddle can be a mere contact. Energies count from the surface before the step, with any arriving gas far away. An imaginary wavenumber is from DFT's curvature along a direction that the optimiser's model gave, so its size is a lower limit. Stiff vibrations are the harmonic ones above 1300 cm⁻¹, of the atoms around the reacting bonds alone. Bader's charges are left out where their basins were doubtful, and on a slab with covalent bonds between like atoms, where their signs can mislead. Löwdin's are on another scale, and are too positive by the electrons that their orbitals miss, as their mean shows. A slab's gap and edges are those of the whole thin slab at its k-points, surface states and underside included, so they aren't the material's own. Those points omit Γ, so they can overstate even the slab's gap, and serve only to compare states. Where a molecule has no bound empty level, its LUMO is a state of its box. The dipole is the whole cell's, and is positive where its positive end is on top.", "in_order": [{"state": "the surface before the step", "is": "a minimum", "bonded_neighbours_Å": {"Ge11": "Si27 2.46, Ge23 2.50, Ge12 2.51", "Ge12": "Ge24 2.40, Ge28 2.41, Ge11 2.51"}, "loewdin_charges_e": {"Ge11": -0.11, "Ge12": 0.21, "mean of all atoms": 0.03}, "gap_eV": {"r²SCAN+rVV10": 0.77, "HSE06-D3(BJ)": 1.16}, "band_edges_from_the_vacuum_eV": {"r²SCAN+rVV10": {"highest_filled": -5.24, "lowest_empty": -4.47}, "HSE06-D3(BJ)": {"highest_filled": -5.38, "lowest_empty": -4.22}}, "dipole_e_Å": -0.21}, {"state": "the arriving gas", "is": "a molecule of SiCH₆", "lengths_Å": {"Si145–H150": 1.48}, "stiff_vibrations_per_cm": [1457, 1458, 2216, 2217, 2221, 3039, 3117, 3118], "bonded_neighbours_Å": {"Si145": "H152 1.48, H151 1.48, H150 1.48, C146 1.87", "H150": "Si145 1.48"}, "loewdin_charges_e": {"Si145": 0.74, "H150": -0.1, "mean of all atoms": 0.04}, "homo_lumo_gap_eV": {"r²SCAN+rVV10": 8.06, "HSE06-D3(BJ)": 8.33}}, {"state": "the adsorbed complex", "is": "a minimum off the path, the lowest that was found with the gas whole, which may lie at another site", "energy_eV": -0.52, "lengths_Å": {"Si145–H150": 1.48, "H152–Ge12": 1.9, "Si145–Ge12": 3.24}, "stiff_vibrations_per_cm": [1433, 1435, 1886, 2232, 2250, 3025, 3108, 3117], "bonded_neighbours_Å": {"Ge12": "H152 1.90, Ge28 2.43, Ge24 2.43, Ge11 2.54", "Si145": "H151 1.48, H150 1.48, H152 1.54, C146 1.85", "H150": "Si145 1.48", "H152": "Si145 1.54, Ge12 1.90"}, "loewdin_charges_e": {"Ge12": 0.2, "Si145": 0.83, "H150": -0.06, "H152": -0.1, "mean of all atoms": 0.03}, "gap_eV": {"r²SCAN+rVV10": 0.75, "HSE06-D3(BJ)": 1.14}, "dipole_e_Å": 0.14, "other_bonds_since_the_reactants": "Ge12–H152 formed"}, {"state": "the path's start", "is": "a minimum", "energy_eV": -0.48, "lengths_Å": {"Si145–Ge11": 3.95, "H150–Ge12": 1.91, "Si145–H150": 1.54}}, {"state": "the saddle", "is": "a saddle", "energy_eV": 0.12, "lengths_Å": {"Si145–Ge11": 3.05, "H150–Ge12": 1.59, "Si145–H150": 2.09}, "angles_deg": {"H150–Si145–Ge11": 91, "Si145–H150–Ge12": 86}, "imaginary_wavenumber_per_cm": 195, "stiff_vibrations_per_cm": [1437, 1447, 1832, 2181, 2205, 3027, 3109, 3131], "bonded_neighbours_Å": {"Ge11": "Si27 2.47, Ge23 2.51, Ge12 2.72", "Ge12": "H150 1.59, Ge24 2.42, Ge28 2.46, Ge11 2.72, Si145 2.54", "Si145": "H151 1.48, H152 1.49, C146 1.86, Ge12 2.54", "H150": "Ge12 1.59"}, "loewdin_charges_e": {"Ge11": -0.08, "Ge12": -0.01, "Si145": 0.77, "H150": 0.01, "mean of all atoms": 0.03}, "gap_eV": {"r²SCAN+rVV10": 0.77, "HSE06-D3(BJ)": 1.16}, "dipole_e_Å": 0.14}, {"state": "the path's end", "is": "a minimum", "energy_eV": -1.62, "lengths_Å": {"Si145–Ge11": 2.37, "H150–Ge12": 1.54, "Si145–H150": 4.22}, "stiff_vibrations_per_cm": [1446, 1448, 2053, 2178, 2203, 3016, 3095, 3109], "bonded_neighbours_Å": {"Ge11": "Si145 2.37, Si27 2.39, Ge23 2.43, Ge12 2.48", "Ge12": "H150 1.54, Ge28 2.42, Ge24 2.42, Ge11 2.48", "Si145": "H151 1.49, H152 1.49, C146 1.87, Ge11 2.37", "H150": "Ge12 1.54"}, "loewdin_charges_e": {"Ge11": -0.05, "Ge12": 0.1, "Si145": 0.65, "H150": -0.02, "mean of all atoms": 0.03}, "gap_eV": {"r²SCAN+rVV10": 0.78, "HSE06-D3(BJ)": 1.16}, "dipole_e_Å": -0.02}]}, "structures": {"about": "Positions in Å of the reacting groups and the atoms that hold them, with the vacuum along +z. The slab is periodic in its plane, so two bonded atoms may be printed a cell apart. The minima and saddles are r²SCAN+rVV10's.", "the path's start": "Ge11 8.24 7.83 15.78; Ge12 10.66 7.72 15.04; Ge23 7.79 5.95 14.20; Ge24 11.48 5.63 14.14; Si27 7.84 9.55 14.07; Ge28 11.47 9.75 13.99; Si145 11.41 7.60 18.12; C146 10.56 9.06 18.90; H147 10.39 8.86 19.96; H148 11.16 9.96 18.80; H149 9.59 9.23 18.43; H150 11.69 7.93 16.64; H151 12.76 7.35 18.66; H152 10.60 6.36 18.12", "the saddle": "Ge11 8.25 7.90 15.76; Ge12 10.91 7.71 15.22; Ge23 7.84 5.98 14.20; Ge24 11.50 5.62 14.13; Si27 7.85 9.61 14.02; Ge28 11.41 9.78 13.99; Si145 10.50 7.10 17.66; C146 10.28 8.60 18.72; H147 10.20 8.28 19.76; H148 11.15 9.27 18.64; H149 9.39 9.17 18.46; H150 11.91 8.02 16.42; H151 11.72 6.34 18.02; H152 9.36 6.14 17.73", "the path's end": "Ge11 8.45 7.80 15.40; Ge12 10.93 7.75 15.34; Ge23 7.79 5.84 14.13; Ge24 11.46 5.69 14.16; Si27 7.84 9.63 13.98; Ge28 11.46 9.72 14.03; Si145 7.31 8.05 17.47; C146 7.53 9.80 18.10; H147 7.04 9.92 19.07; H148 8.59 10.04 18.22; H149 7.08 10.52 17.41; H150 11.47 7.83 16.78; H151 7.83 7.05 18.43; H152 5.87 7.76 17.22"}, "run_times": ["relaxations with the learned potential PET-MAD and D3(BJ) (144 atoms): 55 s on 8 vCPUs (Intel Xeon).", "r²SCAN+rVV10 relaxation in our DFT code, with the learned potential PET-MAD choosing the steps, 6 runs (144 to 152 atoms): 97 to 316 s each on 16 vCPUs (AMD EPYC, Intel Xeon).", "r²SCAN+rVV10 single point in our DFT code, with a search for lower electronic states, 9 runs (144 to 152 atoms): 168 to 455 s each on 16 vCPUs (AMD EPYC, Intel Xeon).", "search for the step's paths with the learned potential PET-MAD and D3(BJ), 2 runs (152 to 166 atoms): 3,178 to 7,948 s each on 16 vCPUs (AMD EPYC).", "r²SCAN+rVV10 relaxation of a molecule in our DFT code, with the learned potential PET-MAD choosing the steps (8 atoms): 19 s on 8 vCPUs (AMD EPYC).", "r²SCAN+rVV10 single point of a molecule in our DFT code, with a search for lower electronic states (8 atoms): 18 s on 8 vCPUs (AMD EPYC).", "r²SCAN+rVV10 search for saddles and their ends in our DFT code, with the learned potential PET-MAD choosing the steps (152 atoms): 1,950 s on 16 vCPUs (AMD EPYC).", "rev-vdW-DF2 single point of a molecule in our DFT code, with a search for lower electronic states (8 atoms): 14 s on 8 vCPUs (AMD EPYC).", "RPBE single point of a molecule in our DFT code, with a search for lower electronic states (8 atoms): 9 s on 8 vCPUs (AMD EPYC).", "HSE06-D3(BJ) single point of a molecule in our DFT code, with a search for lower electronic states (8 atoms): 14 s on 8 vCPUs (AMD EPYC).", "rev-vdW-DF2 single point in our DFT code, with a search for lower electronic states (144 atoms): 165 s on 16 vCPUs (AMD EPYC).", "RPBE single point in our DFT code, with a search for lower electronic states (144 atoms): 153 s on 16 vCPUs (AMD EPYC).", "HSE06-D3(BJ) single point in our DFT code, with a search for lower electronic states (144 atoms): 29 s on one H200.", "rev-vdW-DF2 single points on 3 structures in our DFT code, with a search for lower electronic states (152 atoms): 547 s on 16 vCPUs (AMD EPYC).", "RPBE single points on 3 structures in our DFT code, with a search for lower electronic states (152 atoms): 433 s on 16 vCPUs (AMD EPYC).", "HSE06-D3(BJ) single points on 3 structures in our DFT code, with a search for lower electronic states (152 atoms): 88 s on one H200.", "r²SCAN+rVV10 force constants by finite differences in our DFT code, 4 runs (144 to 152 atoms): 1,005 to 2,583 s each on 16 vCPUs (AMD EPYC, Intel Xeon).", "r²SCAN+rVV10 force constants by finite differences in our DFT code (8 atoms): 98 s on 8 vCPUs (AMD EPYC)."]}